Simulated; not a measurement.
{"fragment": "SiH3SiH2SiH2", "formula": "Si3H7", "covered_by": "CH2CHCH2*, 4 in the cell, or 2.5 a nm²", "face": "IrSi(011)", "about": "Part of a network of reactions for the thermal atomic layer deposition of IrSi on itself. The slab was cut from the crystal at rev-vdW-DF2's lattice (a = 5.556, b = 3.295, c = 6.265 Å), and is 7.4 Å thick, with its lowest 50% of atoms held and Si outermost. In rev-vdW-DF2 it had the lowest surface energy, by only 1 to 3%, of 38 endings of 9 low-index faces that aren't polar, each in its smallest cell, at chemical potentials midway between those of the film's equilibria with its two neighbouring solids. In rev-vdW-DF2's tests of this slab with Cl, CO and an adatom, a finer k-mesh than the energies' moved an energy of adsorption by up to 0.03 eV (1.6%), and more held layers by 0.07 eV (4.1%), where the percentages are of those energies' mean size.", "method": "Plane-wave PAW DFT in our DFT code. rev-vdW-DF2 made the structures and vibrations, from starts that learned potentials proposed, and r²SCAN+rVV10, optB88-vdW and RPBE are single points on those structures. optB88-vdW is close kin to rev-vdW-DF2, so their agreement shows little. RPBE has no dispersion, so it binds large fragments too weakly, to the slab and to each other. A star marks what is adsorbed. Energies are electronic, with no zero-point energy unless they say so. PET-MAD ran with D3 dispersion. The slab is Ir48Si48, with its lowest 48 atoms held, in a cell of 1.57 nm² by 25 Å, with a dipole correction. Its k-mesh is 2×2 shifted for structures and 2×2 shifted for energies, which are extrapolated from a Gaussian smearing of 0.2 eV. Each energy had a search for lower electronic states. rev-vdW-DF2's also tested for a magnet, and the other methods have spin only where it found one. In a bond or a structure the slab's atoms are marked (s) and the layer's (l), and z is from the slab's highest atom under the layer alone. Atoms count as bonded within 1.22 times the sum of their covalent radii plus 0.1 Å, and hollows of different stacking aren't told apart. Wavenumbers are with the slab held still, so by the reduced mass the stretch of a bond to one of its atoms is too low, by up to about half where that atom is much the lighter. The layer is held still too, so the stretch of a heavy atom's bond to one of its light atoms can be several times too low. The layer's copies are spectators, and whatever the equation names is added to them. Every structure has that same count, which stay whole on the slab but are arranged anew, and its energy is taken against the layer alone, as its own search arranged it, which needn't be the lowest way. What is added can squeeze the spectators into the rest of a small cell, which can cost more than on a wide face at this coverage. Only a metal atom that is added, bare or in a complex, may bond to spectators, and not if one of its ligands is their like. Any other bond to one counts as another species, and so as another step. Whether such a layer would form, or last at a process's temperature, isn't tested here.", "the_layer_alone_in_rev-vdW-DF2": {"copies_by_their_bonds": {"C to 1 Ir; C to 1 Si (×2)": 4}}, "known_errors": ["Against 9 binding energies of H, O and small molecules on Ru, Rh and Ir, derived from measurements, the mean absolute error was 0.33 eV (29% of the mean size) in rev-vdW-DF2, 0.49 (43%) in r²SCAN+rVV10, 0.33 (29%) in optB88-vdW and 0.29 (25%) in RPBE. In rev-vdW-DF2, all of them were too strong. RPBE's error is mostly that of NH₃ and two alkanes, which it binds too weakly or not at all. In rev-vdW-DF2, 7 differences between them of over 0.2 eV (0.61 on average) were 25% off, and 100% had the right sign. So rev-vdW-DF2 missed our pass mark (0.2 eV and 25%, with differences under 50% off and 85% right in sign). Trends between faces are barely tested. No measured case had a halogen, a precursor or a large ligand, or was on Mo or a compound.", "That check is of clean faces. Among spectators only two values were checked, water's binding among O on Ru and CO's barrier to burning among O on Rh (with 0.44 of a layer, against the measured 0.5), and the mean absolute error was 0.18 eV (20% of the mean size) in rev-vdW-DF2, 0.33 (37%) in r²SCAN+rVV10, 0.18 (21%) in optB88-vdW and 0.27 (30%) in RPBE. These are too few for a pass.", "A lower arrangement may exist. A fragment that is no step's reactant has seldom had such a start.", "Of 161 random states and tops on covered faces, a search twice as long from another seed found one lower by over 0.1 eV for 29 (18%), by 1.12 eV at most, and only a higher one for 25. It found one for 1 of the 2 that had none.", "In 14 random cases with no spin in the narrower cells, VASP's r²SCAN+rVV10 gave the saddles' heights over their two ends within 0.008 eV of this program's on average (1.0% of their mean size), and 0.04 eV at worst."], "search": "The learned potential PET-MAD relaxed 64 starts, and then 32 changes to the lowest. Some were set aside, as it broke up (8 starts); it bonded to a spectator (5 starts); a spectator broke up (3 starts). Another learned potential relaxed the lowest again. DFT relaxed 5 of the proposed structures.", "reaction": "3 SiH4(g) → SiH3SiH2SiH2* + 2.5 H2(g)", "its_energy_eV": {"clean": {"rev-vdW-DF2": -2.2, "r²SCAN+rVV10": -2.51, "optB88-vdW": -2.0, "RPBE": -0.97}}, "in_rev-vdW-DF2": {"bonded": "Si to 2 Ir (×2); Si to 1 Ir and 1 Si; H to 1 Si; H to 1 Ir", "bonded_on_the_clean_face": "Si to 2 Ir; Si to 1 Ir and 1 Si; H to 1 Si", "bonds_to_the_slab_Å": {"Si1–Ir(s)": [2.34, 2.41], "Si4–Ir(s)": [2.43], "Si4–Si(s)": [2.5], "H6–Si(s)": [1.73], "Si7–Ir(s)": [2.56, 2.66], "H9–Ir(s)": [1.64]}, "own_bonds_Å": {"Si1–H2": 1.51, "Si1–H3": 1.5, "Si1–Si4": 2.72, "Si4–H5": 1.51, "Si4–H6": 1.66, "Si4–Si7": 2.36, "Si7–H8": 1.52, "Si7–H9": 1.85, "Si7–H10": 1.5}, "bader_charge_e": 0.78, "bader_charges_e": {"Si1": 1.97, "Si4": 1.15, "Si7": 1.77}, "work_function_eV": {"the_layer_alone": 4.29, "with_it": 4.38}, "wavenumbers_cm-1": "107 112 173 220 228 265 289 364 367 402 436 506 525 566 598 628 655 681 732 880 915 940 1165 1437 1975 1987 2022 2044 2097 2109", "to_the_nearest_spectators_Å": ["H9–C(l) 2.27", "H10–C(l) 2.67", "Si1–H(l) 3.05"]}, "doubts": ["Some of these results are doubtful; see the notes after them."], "notes_on_the_results": {"doubts": ["In rev-vdW-DF2 1 of 5 starts of SiH3SiH2SiH2* didn't stay as they were. The lowest of those became SiH2SiH2SiH2* + H*, 1.10 eV below the given state, which may be short-lived.", "In rev-vdW-DF2 1 of 4 starts of SiH3SiH2SiH2* on the clean face didn't stay as they were. The lowest of those became SiH2SiH2* + SiH3*, 0.82 eV below the given state, which may be short-lived."]}, "run_times": ["a search for a fragment's layers with the learned potential PET-MAD (208 atoms): 10,047 s on 16 vCPUs (AMD EPYC).", "anneals by molecular dynamics, and relaxations with a learned potential, and not DFT (128 atoms): 137 s on one shared H100.", "relaxations with a learned potential, and not DFT, 2 runs (128 to 138 atoms): 2 to 3 s each on one shared H100.", "rev-vdW-DF2 relaxation of a slab in our DFT code, 10 runs (128 to 138 atoms): 119 to 1,549 s each on 16 vCPUs (AMD EPYC, Intel Xeon).", "rev-vdW-DF2 single point on a slab in our DFT code, with a search for lower electronic states, 3 runs (128 to 138 atoms): 147 to 488 s each on 16 vCPUs (AMD EPYC, Intel Xeon).", "a search for a fragment's poses with the learned potential PET-MAD (106 atoms): 821 s on 16 vCPUs (Intel Xeon).", "a search for a fragment's poses among spectators with the learned potential PET-MAD (138 atoms): 662 s on 16 vCPUs (Intel Xeon).", "r²SCAN+rVV10 single point on a slab in our DFT code, with a search for lower electronic states, 2 runs (128 to 138 atoms): 156 to 257 s each on 16 vCPUs (AMD EPYC).", "optB88-vdW single point on a slab in our DFT code, with a search for lower electronic states, 2 runs (128 to 138 atoms): 45 to 58 s each on 16 vCPUs (AMD EPYC).", "RPBE single point on a slab in our DFT code, with a search for lower electronic states, 2 runs (128 to 138 atoms): 38 to 97 s each on 16 vCPUs (AMD EPYC, Intel Xeon).", "rev-vdW-DF2 force constants of an adsorbate by finite differences in our DFT code, 2 runs (138 atoms): 534 to 828 s each on 16 vCPUs (AMD EPYC, Intel Xeon)."]}